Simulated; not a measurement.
{"series": "A molecule breaks one of a surface atom's bonds (the etchant: HF; the proton's relay: a group of the surface; the surface: α-cristobalite SiO₂(101) with 4.9 NH₂ per nm²; the site: 1; the atom's end groups at first: F; the kind of bond: one to the solid; the earlier steps' gas: HF)", "what_changes": "the number of earlier steps on that atom", "about": "These values are gathered from the members' own records, and the series may have further members that aren't given here. A pair of members is compared in the methods that have both. The methods disagree on it if two put it in opposite orders, each by more than any stated margin, and it's otherwise too close to tell if one is within that margin. Signs are counted likewise. A percentage is null where the mean size is within the margin. Agreement between methods doesn't show that they're right.", "quantities": [{"quantity": "the barrier from the lowest earlier minimum on the surface to the saddle, in eV", "methods_and_checks": ["Plane-wave PAW DFT on slabs in VASP 6.6.1, with no zero-point terms. A learned potential proposed the structures, r²SCAN+rVV10 converged them, and any other method is a single point on those. Where 17 saddles from the same search were set against experiments, mostly for small molecules on silicon and metals, r²SCAN+rVV10's energy from the gas was off by 0.38 eV on average (70% of their mean size), and too low in 16. Against seven measured activation energies of eliminations from silanes, halodisilanes and germanes in the gas, r²SCAN+rVV10 with zero-point terms was off by 0.18 eV on average (8%), and missed our mark on the changes between like reactions (0.28 eV off, or about 100% of their mean size). On those molecules ωB97M-V (7%) and CCSD(T) (5%) met our marks. The highest step of one atom's removal didn't predict the measured activation energies of eight whole etches of Si and SiO₂, and missed our mark. Three of those, all by halogens or their atoms, had a stage for which no path to a stable product was found, and the other five were off by 0.8 eV on average (about 80%). These checks, and any counts of repeated searches, are from calculations in our DFT code, another code. The quickest 26 of 28 steps that were searched afresh in both codes had the same sort of outcome, though in one a search found only a part of the path. Their r²SCAN+rVV10 barriers and other energies differed by a mean 0.018 eV (under 2%), and by at most 0.05 eV but for two reaction energies (0.13 and 0.28 eV), whose searches probably found different products. The other 2 weren't compared. RPBE has no dispersion term, so can put a state that dispersion binds, as it does a large adsorbed molecule, far too high. The methods' agreement is therefore also counted without it. A value “on a cluster” is a hybrid's on the slab, corrected to the named method on a cluster that is cut from it, and so isn't independent of that hybrid's."], "members": [{"member": "0, (*O)₃SiF, bond to *O (a back bond)", "note": "Its own record lists a doubt.", "r²SCAN+rVV10": 1.11, "CCSD(T) on a cluster": 1.36, "HSE06-D3(BJ)": 1.25, "rev-vdW-DF2": 1.12, "RPBE": 1.39, "ωB97M-V on a cluster": 1.26}, {"member": "1, (*O)₂SiF₂, bond to *O (a back bond)", "note": "Its own record lists a doubt.", "r²SCAN+rVV10": 0.68, "CCSD(T) on a cluster": 0.84, "HSE06-D3(BJ)": 0.81, "rev-vdW-DF2": 0.68, "RPBE": 0.93, "ωB97M-V on a cluster": 0.78}], "agreement": {"margin": 0.03, "all methods but CCSD(T) on a cluster and RPBE and ωB97M-V on a cluster": {"on_each_member's_sign": {"agree": 2, "disagree": 0}, "on_each_pair's_order": {"agree": 1, "disagree": 0}}, "all methods": {"on_each_member's_sign": {"agree": 2, "disagree": 0}, "on_each_pair's_order": {"agree": 1, "disagree": 0}}, "HSE06-D3(BJ) against r²SCAN+rVV10": {"on_each_member's_sign": {"agree": 2, "disagree": 0}, "on_each_pair's_order": {"agree": 1, "disagree": 0}, "mean_difference": 0.135, "mean_absolute_difference_as_percent_of_the_mean_size": 15.1, "mean_absolute_difference_in_changes_between_members_as_percent_of_their_mean_size": 2.3}, "rev-vdW-DF2 against r²SCAN+rVV10": {"on_each_member's_sign": {"agree": 2, "disagree": 0}, "on_each_pair's_order": {"agree": 1, "disagree": 0}, "mean_difference": 0.005, "mean_absolute_difference_as_percent_of_the_mean_size": 0.6, "mean_absolute_difference_in_changes_between_members_as_percent_of_their_mean_size": 2.3}, "CCSD(T) on a cluster against r²SCAN+rVV10": {"on_each_member's_sign": {"agree": 2, "disagree": 0}, "on_each_pair's_order": {"agree": 1, "disagree": 0}, "mean_difference": 0.205, "mean_absolute_difference_as_percent_of_the_mean_size": 22.9, "mean_absolute_difference_in_changes_between_members_as_percent_of_their_mean_size": 20.9}, "RPBE against r²SCAN+rVV10": {"on_each_member's_sign": {"agree": 2, "disagree": 0}, "on_each_pair's_order": {"agree": 1, "disagree": 0}, "mean_difference": 0.265, "mean_absolute_difference_as_percent_of_the_mean_size": 29.6, "mean_absolute_difference_in_changes_between_members_as_percent_of_their_mean_size": 7.0}, "ωB97M-V on a cluster against r²SCAN+rVV10": {"on_each_member's_sign": {"agree": 2, "disagree": 0}, "on_each_pair's_order": {"agree": 1, "disagree": 0}, "mean_difference": 0.125, "mean_absolute_difference_as_percent_of_the_mean_size": 14.0, "mean_absolute_difference_in_changes_between_members_as_percent_of_their_mean_size": 11.6}}}, {"quantity": "the largest rise on the whole way from the reactants to the products, any desorption included, in eV", "methods_and_checks": ["Plane-wave PAW DFT on slabs in VASP 6.6.1, with no zero-point terms. A learned potential proposed the structures, r²SCAN+rVV10 converged them, and any other method is a single point on those. Where 17 saddles from the same search were set against experiments, mostly for small molecules on silicon and metals, r²SCAN+rVV10's energy from the gas was off by 0.38 eV on average (70% of their mean size), and too low in 16. Against seven measured activation energies of eliminations from silanes, halodisilanes and germanes in the gas, r²SCAN+rVV10 with zero-point terms was off by 0.18 eV on average (8%), and missed our mark on the changes between like reactions (0.28 eV off, or about 100% of their mean size). On those molecules ωB97M-V (7%) and CCSD(T) (5%) met our marks. The highest step of one atom's removal didn't predict the measured activation energies of eight whole etches of Si and SiO₂, and missed our mark. Three of those, all by halogens or their atoms, had a stage for which no path to a stable product was found, and the other five were off by 0.8 eV on average (about 80%). These checks, and any counts of repeated searches, are from calculations in our DFT code, another code. The quickest 26 of 28 steps that were searched afresh in both codes had the same sort of outcome, though in one a search found only a part of the path. Their r²SCAN+rVV10 barriers and other energies differed by a mean 0.018 eV (under 2%), and by at most 0.05 eV but for two reaction energies (0.13 and 0.28 eV), whose searches probably found different products. The other 2 weren't compared. RPBE has no dispersion term, so can put a state that dispersion binds, as it does a large adsorbed molecule, far too high. The methods' agreement is therefore also counted without it. A value “on a cluster” is a hybrid's on the slab, corrected to the named method on a cluster that is cut from it, and so isn't independent of that hybrid's."], "members": [{"member": "0, (*O)₃SiF, bond to *O (a back bond)", "note": "Its own record lists a doubt.", "r²SCAN+rVV10": 1.11, "CCSD(T) on a cluster": 1.36, "HSE06-D3(BJ)": 1.25, "rev-vdW-DF2": 1.12, "RPBE": 1.39, "ωB97M-V on a cluster": 1.26}, {"member": "1, (*O)₂SiF₂, bond to *O (a back bond)", "note": "Its own record lists a doubt.", "r²SCAN+rVV10": 0.68, "CCSD(T) on a cluster": 0.84, "HSE06-D3(BJ)": 0.81, "rev-vdW-DF2": 0.68, "RPBE": 0.93, "ωB97M-V on a cluster": 0.78}], "agreement": {"margin": 0.03, "all methods but CCSD(T) on a cluster and RPBE and ωB97M-V on a cluster": {"on_each_member's_sign": {"agree": 2, "disagree": 0}, "on_each_pair's_order": {"agree": 1, "disagree": 0}}, "all methods": {"on_each_member's_sign": {"agree": 2, "disagree": 0}, "on_each_pair's_order": {"agree": 1, "disagree": 0}}, "HSE06-D3(BJ) against r²SCAN+rVV10": {"on_each_member's_sign": {"agree": 2, "disagree": 0}, "on_each_pair's_order": {"agree": 1, "disagree": 0}, "mean_difference": 0.135, "mean_absolute_difference_as_percent_of_the_mean_size": 15.1, "mean_absolute_difference_in_changes_between_members_as_percent_of_their_mean_size": 2.3}, "rev-vdW-DF2 against r²SCAN+rVV10": {"on_each_member's_sign": {"agree": 2, "disagree": 0}, "on_each_pair's_order": {"agree": 1, "disagree": 0}, "mean_difference": 0.005, "mean_absolute_difference_as_percent_of_the_mean_size": 0.6, "mean_absolute_difference_in_changes_between_members_as_percent_of_their_mean_size": 2.3}, "CCSD(T) on a cluster against r²SCAN+rVV10": {"on_each_member's_sign": {"agree": 2, "disagree": 0}, "on_each_pair's_order": {"agree": 1, "disagree": 0}, "mean_difference": 0.205, "mean_absolute_difference_as_percent_of_the_mean_size": 22.9, "mean_absolute_difference_in_changes_between_members_as_percent_of_their_mean_size": 20.9}, "RPBE against r²SCAN+rVV10": {"on_each_member's_sign": {"agree": 2, "disagree": 0}, "on_each_pair's_order": {"agree": 1, "disagree": 0}, "mean_difference": 0.265, "mean_absolute_difference_as_percent_of_the_mean_size": 29.6, "mean_absolute_difference_in_changes_between_members_as_percent_of_their_mean_size": 7.0}, "ωB97M-V on a cluster against r²SCAN+rVV10": {"on_each_member's_sign": {"agree": 2, "disagree": 0}, "on_each_pair's_order": {"agree": 1, "disagree": 0}, "mean_difference": 0.125, "mean_absolute_difference_as_percent_of_the_mean_size": 14.0, "mean_absolute_difference_in_changes_between_members_as_percent_of_their_mean_size": 11.6}}}, {"quantity": "the saddle's energy from the gas, in eV", "methods_and_checks": ["Plane-wave PAW DFT on slabs in VASP 6.6.1, with no zero-point terms. A learned potential proposed the structures, r²SCAN+rVV10 converged them, and any other method is a single point on those. Where 17 saddles from the same search were set against experiments, mostly for small molecules on silicon and metals, r²SCAN+rVV10's energy from the gas was off by 0.38 eV on average (70% of their mean size), and too low in 16. Against seven measured activation energies of eliminations from silanes, halodisilanes and germanes in the gas, r²SCAN+rVV10 with zero-point terms was off by 0.18 eV on average (8%), and missed our mark on the changes between like reactions (0.28 eV off, or about 100% of their mean size). On those molecules ωB97M-V (7%) and CCSD(T) (5%) met our marks. The highest step of one atom's removal didn't predict the measured activation energies of eight whole etches of Si and SiO₂, and missed our mark. Three of those, all by halogens or their atoms, had a stage for which no path to a stable product was found, and the other five were off by 0.8 eV on average (about 80%). These checks, and any counts of repeated searches, are from calculations in our DFT code, another code. The quickest 26 of 28 steps that were searched afresh in both codes had the same sort of outcome, though in one a search found only a part of the path. Their r²SCAN+rVV10 barriers and other energies differed by a mean 0.018 eV (under 2%), and by at most 0.05 eV but for two reaction energies (0.13 and 0.28 eV), whose searches probably found different products. The other 2 weren't compared. RPBE has no dispersion term, so can put a state that dispersion binds, as it does a large adsorbed molecule, far too high. The methods' agreement is therefore also counted without it. A value “on a cluster” is a hybrid's on the slab, corrected to the named method on a cluster that is cut from it, and so isn't independent of that hybrid's."], "members": [{"member": "0, (*O)₃SiF, bond to *O (a back bond)", "note": "Its own record lists a doubt.", "r²SCAN+rVV10": 0.43, "CCSD(T) on a cluster": 0.76, "HSE06-D3(BJ)": 0.62, "rev-vdW-DF2": 0.48, "RPBE": 0.96, "ωB97M-V on a cluster": 0.63}, {"member": "1, (*O)₂SiF₂, bond to *O (a back bond)", "note": "Its own record lists a doubt.", "r²SCAN+rVV10": 0.01, "CCSD(T) on a cluster": 0.31, "HSE06-D3(BJ)": 0.2, "rev-vdW-DF2": 0.05, "RPBE": 0.54, "ωB97M-V on a cluster": 0.22}], "agreement": {"margin": 0.03, "all methods but CCSD(T) on a cluster and RPBE and ωB97M-V on a cluster": {"on_each_member's_sign": {"agree": 1, "disagree": 0, "too_close_to_tell": 1}, "on_each_pair's_order": {"agree": 1, "disagree": 0}}, "all methods": {"on_each_member's_sign": {"agree": 1, "disagree": 0, "too_close_to_tell": 1}, "on_each_pair's_order": {"agree": 1, "disagree": 0}}, "HSE06-D3(BJ) against r²SCAN+rVV10": {"on_each_member's_sign": {"agree": 1, "disagree": 0, "too_close_to_tell": 1}, "on_each_pair's_order": {"agree": 1, "disagree": 0}, "mean_difference": 0.19, "mean_absolute_difference_as_percent_of_the_mean_size": 86.4, "mean_absolute_difference_in_changes_between_members_as_percent_of_their_mean_size": 0.0}, "rev-vdW-DF2 against r²SCAN+rVV10": {"on_each_member's_sign": {"agree": 1, "disagree": 0, "too_close_to_tell": 1}, "on_each_pair's_order": {"agree": 1, "disagree": 0}, "mean_difference": 0.045, "mean_absolute_difference_as_percent_of_the_mean_size": 20.5, "mean_absolute_difference_in_changes_between_members_as_percent_of_their_mean_size": 2.4}, "CCSD(T) on a cluster against r²SCAN+rVV10": {"on_each_member's_sign": {"agree": 1, "disagree": 0, "too_close_to_tell": 1}, "on_each_pair's_order": {"agree": 1, "disagree": 0}, "mean_difference": 0.315, "mean_absolute_difference_as_percent_of_the_mean_size": 143.2, "mean_absolute_difference_in_changes_between_members_as_percent_of_their_mean_size": 7.1}, "RPBE against r²SCAN+rVV10": {"on_each_member's_sign": {"agree": 1, "disagree": 0, "too_close_to_tell": 1}, "on_each_pair's_order": {"agree": 1, "disagree": 0}, "mean_difference": 0.53, "mean_absolute_difference_as_percent_of_the_mean_size": 240.9, "mean_absolute_difference_in_changes_between_members_as_percent_of_their_mean_size": 0.0}, "ωB97M-V on a cluster against r²SCAN+rVV10": {"on_each_member's_sign": {"agree": 1, "disagree": 0, "too_close_to_tell": 1}, "on_each_pair's_order": {"agree": 1, "disagree": 0}, "mean_difference": 0.205, "mean_absolute_difference_as_percent_of_the_mean_size": 93.2, "mean_absolute_difference_in_changes_between_members_as_percent_of_their_mean_size": 2.4}}}, {"quantity": "the adsorption energy, in eV", "methods_and_checks": ["Plane-wave PAW DFT on slabs in VASP 6.6.1, with no zero-point terms. A learned potential proposed the structures, r²SCAN+rVV10 converged them, and any other method is a single point on those. Where 17 saddles from the same search were set against experiments, mostly for small molecules on silicon and metals, r²SCAN+rVV10's energy from the gas was off by 0.38 eV on average (70% of their mean size), and too low in 16. Against seven measured activation energies of eliminations from silanes, halodisilanes and germanes in the gas, r²SCAN+rVV10 with zero-point terms was off by 0.18 eV on average (8%), and missed our mark on the changes between like reactions (0.28 eV off, or about 100% of their mean size). On those molecules ωB97M-V (7%) and CCSD(T) (5%) met our marks. The highest step of one atom's removal didn't predict the measured activation energies of eight whole etches of Si and SiO₂, and missed our mark. Three of those, all by halogens or their atoms, had a stage for which no path to a stable product was found, and the other five were off by 0.8 eV on average (about 80%). These checks, and any counts of repeated searches, are from calculations in our DFT code, another code. The quickest 26 of 28 steps that were searched afresh in both codes had the same sort of outcome, though in one a search found only a part of the path. Their r²SCAN+rVV10 barriers and other energies differed by a mean 0.018 eV (under 2%), and by at most 0.05 eV but for two reaction energies (0.13 and 0.28 eV), whose searches probably found different products. The other 2 weren't compared. RPBE has no dispersion term, so can put a state that dispersion binds, as it does a large adsorbed molecule, far too high. The methods' agreement is therefore also counted without it. A value “on a cluster” is a hybrid's on the slab, corrected to the named method on a cluster that is cut from it, and so isn't independent of that hybrid's."], "members": [{"member": "0, (*O)₃SiF, bond to *O (a back bond)", "note": "Its own record lists a doubt.", "r²SCAN+rVV10": -0.68, "CCSD(T) on a cluster": -0.61, "HSE06-D3(BJ)": -0.63, "rev-vdW-DF2": -0.64, "RPBE": -0.43, "ωB97M-V on a cluster": -0.63}, {"member": "1, (*O)₂SiF₂, bond to *O (a back bond)", "note": "Its own record lists a doubt.", "r²SCAN+rVV10": -0.67, "CCSD(T) on a cluster": -0.53, "HSE06-D3(BJ)": -0.61, "rev-vdW-DF2": -0.63, "RPBE": -0.39, "ωB97M-V on a cluster": -0.55}], "agreement": {"margin": 0.03, "all methods but CCSD(T) on a cluster and RPBE and ωB97M-V on a cluster": {"on_each_member's_sign": {"agree": 2, "disagree": 0}, "on_each_pair's_order": {"agree": 0, "disagree": 0, "too_close_to_tell": 1}}, "all methods": {"on_each_member's_sign": {"agree": 2, "disagree": 0}, "on_each_pair's_order": {"agree": 0, "disagree": 0, "too_close_to_tell": 1}}, "HSE06-D3(BJ) against r²SCAN+rVV10": {"on_each_member's_sign": {"agree": 2, "disagree": 0}, "on_each_pair's_order": {"agree": 0, "disagree": 0, "too_close_to_tell": 1}, "mean_difference": 0.055, "mean_absolute_difference_as_percent_of_the_mean_size": 8.1, "mean_absolute_difference_in_changes_between_members_as_percent_of_their_mean_size": null}, "rev-vdW-DF2 against r²SCAN+rVV10": {"on_each_member's_sign": {"agree": 2, "disagree": 0}, "on_each_pair's_order": {"agree": 0, "disagree": 0, "too_close_to_tell": 1}, "mean_difference": 0.04, "mean_absolute_difference_as_percent_of_the_mean_size": 5.9, "mean_absolute_difference_in_changes_between_members_as_percent_of_their_mean_size": null}, "CCSD(T) on a cluster against r²SCAN+rVV10": {"on_each_member's_sign": {"agree": 2, "disagree": 0}, "on_each_pair's_order": {"agree": 0, "disagree": 0, "too_close_to_tell": 1}, "mean_difference": 0.105, "mean_absolute_difference_as_percent_of_the_mean_size": 15.6, "mean_absolute_difference_in_changes_between_members_as_percent_of_their_mean_size": null}, "RPBE against r²SCAN+rVV10": {"on_each_member's_sign": {"agree": 2, "disagree": 0}, "on_each_pair's_order": {"agree": 0, "disagree": 0, "too_close_to_tell": 1}, "mean_difference": 0.265, "mean_absolute_difference_as_percent_of_the_mean_size": 39.3, "mean_absolute_difference_in_changes_between_members_as_percent_of_their_mean_size": null}, "ωB97M-V on a cluster against r²SCAN+rVV10": {"on_each_member's_sign": {"agree": 2, "disagree": 0}, "on_each_pair's_order": {"agree": 0, "disagree": 0, "too_close_to_tell": 1}, "mean_difference": 0.085, "mean_absolute_difference_as_percent_of_the_mean_size": 12.6, "mean_absolute_difference_in_changes_between_members_as_percent_of_their_mean_size": null}}}, {"quantity": "the reaction energy, in eV", "methods_and_checks": ["Plane-wave PAW DFT on slabs in VASP 6.6.1, with no zero-point terms. A learned potential proposed the structures, r²SCAN+rVV10 converged them, and any other method is a single point on those. Where 17 saddles from the same search were set against experiments, mostly for small molecules on silicon and metals, r²SCAN+rVV10's energy from the gas was off by 0.38 eV on average (70% of their mean size), and too low in 16. Against seven measured activation energies of eliminations from silanes, halodisilanes and germanes in the gas, r²SCAN+rVV10 with zero-point terms was off by 0.18 eV on average (8%), and missed our mark on the changes between like reactions (0.28 eV off, or about 100% of their mean size). On those molecules ωB97M-V (7%) and CCSD(T) (5%) met our marks. The highest step of one atom's removal didn't predict the measured activation energies of eight whole etches of Si and SiO₂, and missed our mark. Three of those, all by halogens or their atoms, had a stage for which no path to a stable product was found, and the other five were off by 0.8 eV on average (about 80%). These checks, and any counts of repeated searches, are from calculations in our DFT code, another code. The quickest 26 of 28 steps that were searched afresh in both codes had the same sort of outcome, though in one a search found only a part of the path. Their r²SCAN+rVV10 barriers and other energies differed by a mean 0.018 eV (under 2%), and by at most 0.05 eV but for two reaction energies (0.13 and 0.28 eV), whose searches probably found different products. The other 2 weren't compared. RPBE has no dispersion term, so can put a state that dispersion binds, as it does a large adsorbed molecule, far too high. The methods' agreement is therefore also counted without it. A value “on a cluster” is a hybrid's on the slab, corrected to the named method on a cluster that is cut from it, and so isn't independent of that hybrid's."], "members": [{"member": "0, (*O)₃SiF, bond to *O (a back bond)", "note": "Its own record lists a doubt. It's to the lowest product found. The path's own is -0.39 eV in r²SCAN+rVV10.", "r²SCAN+rVV10": -0.51, "HSE06-D3(BJ)": -0.37, "rev-vdW-DF2": -0.42, "RPBE": -0.11}, {"member": "1, (*O)₂SiF₂, bond to *O (a back bond)", "note": "Its own record lists a doubt.", "r²SCAN+rVV10": -0.5, "CCSD(T) on a cluster": -0.42, "HSE06-D3(BJ)": -0.4, "rev-vdW-DF2": -0.44, "RPBE": -0.27, "ωB97M-V on a cluster": -0.43}], "agreement": {"margin": 0.03, "all methods but RPBE and CCSD(T) on a cluster and ωB97M-V on a cluster": {"on_each_member's_sign": {"agree": 2, "disagree": 0}, "on_each_pair's_order": {"agree": 0, "disagree": 0, "too_close_to_tell": 1}}, "all methods": {"on_each_member's_sign": {"agree": 2, "disagree": 0}, "on_each_pair's_order": {"agree": 0, "disagree": 0, "too_close_to_tell": 1}}, "HSE06-D3(BJ) against r²SCAN+rVV10": {"on_each_member's_sign": {"agree": 2, "disagree": 0}, "on_each_pair's_order": {"agree": 0, "disagree": 0, "too_close_to_tell": 1}, "mean_difference": 0.12, "mean_absolute_difference_as_percent_of_the_mean_size": 23.8, "mean_absolute_difference_in_changes_between_members_as_percent_of_their_mean_size": null}, "rev-vdW-DF2 against r²SCAN+rVV10": {"on_each_member's_sign": {"agree": 2, "disagree": 0}, "on_each_pair's_order": {"agree": 0, "disagree": 0, "too_close_to_tell": 1}, "mean_difference": 0.075, "mean_absolute_difference_as_percent_of_the_mean_size": 14.9, "mean_absolute_difference_in_changes_between_members_as_percent_of_their_mean_size": null}, "RPBE against r²SCAN+rVV10": {"on_each_member's_sign": {"agree": 2, "disagree": 0}, "on_each_pair's_order": {"agree": 0, "disagree": 0, "too_close_to_tell": 1}, "mean_difference": 0.315, "mean_absolute_difference_as_percent_of_the_mean_size": 62.4, "mean_absolute_difference_in_changes_between_members_as_percent_of_their_mean_size": null}}}]}